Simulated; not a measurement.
{"series": "Ions by the loss of Cl from disilanes, in the gas", "what_changes": "the groups on the silicons", "about": "These values are gathered from the members' own records, and the series may have further members that aren't given here. A pair of members is compared in the methods that have both. The methods disagree on it if two put it in opposite orders, each by more than any stated margin, and it's otherwise too close to tell if one is within that margin. Signs are counted likewise. A percentage is null where the mean size is within the margin. Agreement between methods doesn't show that they're right.", "quantities": [{"quantity": "the threshold at 0 K of dissociative attachment, with the electron on what is lost, in eV", "methods_and_checks": ["A threshold is the least energy that an electron has to bring for the parts at rest, with no barrier or resonance calculated, and a negative one means that the step gives out energy. Single points in PySCF, in a triple-zeta basis with diffuse functions (quadruple zeta for CCSD(T)), on ωB97X-D3(BJ) structures, with a shared spin–orbit shift and, unless the value is vertical, zero-point energy. A member may never have been made. Each ion has the lowest form that any start reached. Other isomers weren't searched for, and may lie lower. Thresholds of attachment aren't checked against measurements."], "members": [{"member": "e⁻ + Si2H5Cl → Si2H5 + Cl⁻", "ωB97M-V": 0.99, "PBE0-D3(BJ)": 0.91, "r²SCAN-D4": 0.83, "B2GP-PLYP-D3(BJ)": 0.95, "CCSD(T)": 0.96}, {"member": "e⁻ + Si2HCl5 → SiCl3SiHCl + Cl⁻", "ωB97M-V": 1.06, "PBE0-D3(BJ)": 0.97, "r²SCAN-D4": 0.91, "B2GP-PLYP-D3(BJ)": 1.02, "CCSD(T)": 1.06}, {"member": "e⁻ + Si2HCl5 → SiHCl2SiCl2 + Cl⁻", "ωB97M-V": 1.05, "PBE0-D3(BJ)": 0.96, "r²SCAN-D4": 0.9, "B2GP-PLYP-D3(BJ)": 1.01, "CCSD(T)": 1.07}, {"member": "e⁻ + Si2Cl6 → Si(SiCl3)Cl2 + Cl⁻", "ωB97M-V": 1.06, "PBE0-D3(BJ)": 0.97, "r²SCAN-D4": 0.91, "B2GP-PLYP-D3(BJ)": 1.02, "CCSD(T)": 1.08}, {"member": "e⁻ + (SiMeCl2)2 → CH3SiClSiCl2CH3 + Cl⁻", "ωB97M-V": 1.2, "PBE0-D3(BJ)": 1.1, "r²SCAN-D4": 1.04, "B2GP-PLYP-D3(BJ)": 1.15, "CCSD(T)": 1.19}], "agreement": {"margin": 0.05, "all methods": {"on_each_member's_sign": {"agree": 5, "disagree": 0}, "on_each_pair's_order": {"agree": 6, "disagree": 0, "too_close_to_tell": 4}}, "PBE0-D3(BJ) against ωB97M-V": {"on_each_member's_sign": {"agree": 5, "disagree": 0}, "on_each_pair's_order": {"agree": 6, "disagree": 0, "too_close_to_tell": 4}, "mean_difference": -0.09, "mean_absolute_difference_as_percent_of_the_mean_size": 8.4, "mean_absolute_difference_in_changes_between_members_as_percent_of_their_mean_size": 9.3}, "r²SCAN-D4 against ωB97M-V": {"on_each_member's_sign": {"agree": 5, "disagree": 0}, "on_each_pair's_order": {"agree": 7, "disagree": 0, "too_close_to_tell": 3}, "mean_difference": -0.154, "mean_absolute_difference_as_percent_of_the_mean_size": 14.4, "mean_absolute_difference_in_changes_between_members_as_percent_of_their_mean_size": 7.0}, "B2GP-PLYP-D3(BJ) against ωB97M-V": {"on_each_member's_sign": {"agree": 5, "disagree": 0}, "on_each_pair's_order": {"agree": 7, "disagree": 0, "too_close_to_tell": 3}, "mean_difference": -0.042, "mean_absolute_difference_as_percent_of_the_mean_size": 3.9, "mean_absolute_difference_in_changes_between_members_as_percent_of_their_mean_size": 4.7}, "CCSD(T) against ωB97M-V": {"on_each_member's_sign": {"agree": 5, "disagree": 0}, "on_each_pair's_order": {"agree": 7, "disagree": 0, "too_close_to_tell": 3}, "mean_difference": 0.0, "mean_absolute_difference_as_percent_of_the_mean_size": 1.5, "mean_absolute_difference_in_changes_between_members_as_percent_of_their_mean_size": 30.2}}}, {"quantity": "the threshold at 0 K of dissociative ionisation, in eV", "methods_and_checks": ["A threshold is the least energy that an electron has to bring for the parts at rest, with no barrier or resonance calculated, and a negative one means that the step gives out energy. Single points in PySCF, in a triple-zeta basis with diffuse functions (quadruple zeta for CCSD(T)), on ωB97X-D3(BJ) structures, with a shared spin–orbit shift and, unless the value is vertical, zero-point energy. A member may never have been made. Each ion has the lowest form that any start reached. Other isomers weren't searched for, and may lie lower. The check that follows covers only the members that are marked as within it. On 16 measured thresholds of dissociative ionisation (of halomethanes, three hydrides and three carbonyls), ωB97M-V is off by a mean of 0.25 eV (2.1%), which passes the limit of 3% that was set beforehand, as do its trends."], "members": [{"member": "e⁻ + Si2H5Cl → Si2H5⁺ + Cl + 2 e⁻", "ωB97M-V": 12.08, "PBE0-D3(BJ)": 12.16, "r²SCAN-D4": 12.25, "B2GP-PLYP-D3(BJ)": 12.01, "CCSD(T)": 12.12}, {"member": "e⁻ + Si2HCl5 → SiCl3SiHCl⁺ (rearranged) + Cl + 2 e⁻", "note": "SiCl3SiHCl⁺ has 1 new Si–Cl contact at a bonding distance (2.22 Å). So this value isn't comparable with an intact ion's.", "ωB97M-V": 12.07, "PBE0-D3(BJ)": 12.06, "r²SCAN-D4": 12.07, "B2GP-PLYP-D3(BJ)": 12.07, "CCSD(T)": 12.14}, {"member": "e⁻ + Si2HCl5 → SiHCl2SiCl2⁺ + Cl + 2 e⁻", "ωB97M-V": 12.02, "PBE0-D3(BJ)": 12.03, "r²SCAN-D4": 12.05, "B2GP-PLYP-D3(BJ)": 11.97, "CCSD(T)": 12.07}, {"member": "e⁻ + Si2Cl6 → Si(SiCl3)Cl2⁺ + Cl + 2 e⁻", "ωB97M-V": 12.1, "PBE0-D3(BJ)": 12.1, "r²SCAN-D4": 12.12, "B2GP-PLYP-D3(BJ)": 12.05, "CCSD(T)": 12.14}, {"member": "e⁻ + (SiMeCl2)2 → CH3SiClSiCl2CH3⁺ (rearranged) + Cl + 2 e⁻", "note": "CH3SiClSiCl2CH3⁺ has 1 new Si–Cl contact at a bonding distance (2.26 Å). So this value isn't comparable with an intact ion's.", "ωB97M-V": 11.46, "PBE0-D3(BJ)": 11.43, "r²SCAN-D4": 11.45, "B2GP-PLYP-D3(BJ)": 11.47, "CCSD(T)": 11.55}], "agreement": {"margin": 0.05, "all methods": {"on_each_member's_sign": {"agree": 5, "disagree": 0}, "on_each_pair's_order": {"agree": 5, "disagree": 1, "too_close_to_tell": 4}}, "PBE0-D3(BJ) against ωB97M-V": {"on_each_member's_sign": {"agree": 5, "disagree": 0}, "on_each_pair's_order": {"agree": 6, "disagree": 0, "too_close_to_tell": 4}, "mean_difference": 0.01, "mean_absolute_difference_as_percent_of_the_mean_size": 0.2, "mean_absolute_difference_in_changes_between_members_as_percent_of_their_mean_size": 17.9}, "r²SCAN-D4 against ωB97M-V": {"on_each_member's_sign": {"agree": 5, "disagree": 0}, "on_each_pair's_order": {"agree": 6, "disagree": 0, "too_close_to_tell": 4}, "mean_difference": 0.042, "mean_absolute_difference_as_percent_of_the_mean_size": 0.4, "mean_absolute_difference_in_changes_between_members_as_percent_of_their_mean_size": 29.1}, "B2GP-PLYP-D3(BJ) against ωB97M-V": {"on_each_member's_sign": {"agree": 5, "disagree": 0}, "on_each_pair's_order": {"agree": 5, "disagree": 0, "too_close_to_tell": 5}, "mean_difference": -0.032, "mean_absolute_difference_as_percent_of_the_mean_size": 0.3, "mean_absolute_difference_in_changes_between_members_as_percent_of_their_mean_size": 15.7}, "CCSD(T) against ωB97M-V": {"on_each_member's_sign": {"agree": 5, "disagree": 0}, "on_each_pair's_order": {"agree": 5, "disagree": 0, "too_close_to_tell": 5}, "mean_difference": 0.058, "mean_absolute_difference_as_percent_of_the_mean_size": 0.5, "mean_absolute_difference_in_changes_between_members_as_percent_of_their_mean_size": 9.7}}}, {"quantity": "the threshold at 0 K of dissociative attachment, with the electron on what remains, in eV", "methods_and_checks": ["A threshold is the least energy that an electron has to bring for the parts at rest, with no barrier or resonance calculated, and a negative one means that the step gives out energy. Single points in PySCF, in a triple-zeta basis with diffuse functions (quadruple zeta for CCSD(T)), on ωB97X-D3(BJ) structures, with a shared spin–orbit shift and, unless the value is vertical, zero-point energy. A member may never have been made. Each ion has the lowest form that any start reached. Other isomers weren't searched for, and may lie lower. Thresholds of attachment aren't checked against measurements."], "members": [{"member": "e⁻ + Si2H5Cl → Si2H5⁻ + Cl", "ωB97M-V": 2.69, "PBE0-D3(BJ)": 2.68, "r²SCAN-D4": 2.69, "B2GP-PLYP-D3(BJ)": 2.78, "CCSD(T)": 2.67}, {"member": "e⁻ + Si2HCl5 → SiCl3SiHCl⁻ + Cl", "ωB97M-V": 1.67, "PBE0-D3(BJ)": 1.71, "r²SCAN-D4": 1.77, "B2GP-PLYP-D3(BJ)": 1.74, "CCSD(T)": 1.7}, {"member": "e⁻ + Si2HCl5 → SiHCl2SiCl2⁻ + Cl", "ωB97M-V": 1.56, "PBE0-D3(BJ)": 1.62, "r²SCAN-D4": 1.7, "B2GP-PLYP-D3(BJ)": 1.62, "CCSD(T)": 1.6}, {"member": "e⁻ + Si2Cl6 → Si(SiCl3)Cl2⁻ + Cl", "ωB97M-V": 1.42, "PBE0-D3(BJ)": 1.48, "r²SCAN-D4": 1.57, "B2GP-PLYP-D3(BJ)": 1.48, "CCSD(T)": 1.47}, {"member": "e⁻ + (SiMeCl2)2 → CH3SiClSiCl2CH3⁻ + Cl", "ωB97M-V": 2.39, "PBE0-D3(BJ)": 2.44, "r²SCAN-D4": 2.49, "B2GP-PLYP-D3(BJ)": 2.43, "CCSD(T)": 2.37}], "agreement": {"margin": 0.05, "all methods": {"on_each_member's_sign": {"agree": 5, "disagree": 0}, "on_each_pair's_order": {"agree": 10, "disagree": 0}}, "PBE0-D3(BJ) against ωB97M-V": {"on_each_member's_sign": {"agree": 5, "disagree": 0}, "on_each_pair's_order": {"agree": 10, "disagree": 0}, "mean_difference": 0.04, "mean_absolute_difference_as_percent_of_the_mean_size": 2.3, "mean_absolute_difference_in_changes_between_members_as_percent_of_their_mean_size": 4.7}, "r²SCAN-D4 against ωB97M-V": {"on_each_member's_sign": {"agree": 5, "disagree": 0}, "on_each_pair's_order": {"agree": 10, "disagree": 0}, "mean_difference": 0.098, "mean_absolute_difference_as_percent_of_the_mean_size": 5.0, "mean_absolute_difference_in_changes_between_members_as_percent_of_their_mean_size": 10.1}, "B2GP-PLYP-D3(BJ) against ωB97M-V": {"on_each_member's_sign": {"agree": 5, "disagree": 0}, "on_each_pair's_order": {"agree": 10, "disagree": 0}, "mean_difference": 0.064, "mean_absolute_difference_as_percent_of_the_mean_size": 3.3, "mean_absolute_difference_in_changes_between_members_as_percent_of_their_mean_size": 3.3}, "CCSD(T) against ωB97M-V": {"on_each_member's_sign": {"agree": 5, "disagree": 0}, "on_each_pair's_order": {"agree": 10, "disagree": 0}, "mean_difference": 0.016, "mean_absolute_difference_as_percent_of_the_mean_size": 1.6, "mean_absolute_difference_in_changes_between_members_as_percent_of_their_mean_size": 5.9}}}]}